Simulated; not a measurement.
{"formula": "SrBiPtO6", "space_group": "P312", "property": "electric field gradients and quadrupole couplings", "method": {"name": "r²SCAN", "program": "dft", "known_error": "In our tests on 74 crystals, none a known magnet or with a U, 83 quadrupole couplings lay typically 10% from the measured ones, but small ones can be far off, and in four salts with nearly degenerate d orbitals Fe's Mössbauer splittings were mostly 1.6 to 3 times too large."}, "notes": ["The gradients are for atoms at rest. Vzz is the tensor's principal value of largest size. A coupling is the size of eQVzz/h, for the isotope's tabulated quadrupole moment Q (Stone, IAEA, INDC(NDS)-0833, 2021, and for Bi arXiv:2503.19488). The gradients are calculated with harder PAW data than usual, which can change the gradients at elements other than Bi by about a tenth.", "Spin–orbit coupling is left out, which can move the gradients at and beside Bi and Pt. In our tests it moved some heavy elements' by next to nothing, and Bi's in Bi₂Se₃ by over half.", "The gradients are those of the magnetic state, whose order, uneven filling of the orbitals or slight distortion can give a site a gradient or an asymmetry that the structure's symmetry forbids. Where it makes a site's atoms differ, the largest is given. An NQR line leaves out the hyperfine field of that order, which would split it.", "The remaining notes are on the crystal's structure and ground state.", "Without a U, r²SCAN can turn an insulating oxide or halide with moments into a metal.", "The magnetic orders were compared without spin–orbit coupling, which is strong on Pt, and can change which is lowest.", "r²SCAN can give a metal moments that are too large, or that the real one lacks, and can choose the wrong order."], "caution": "Some of these results are doubtful; see the notes after them.", "values": {"sites": {"Sr": {"Vzz_1e21_V_per_m2": -4.71, "asymmetry": 0.0, "isotope": "87Sr", "quadrupole_coupling_size_MHz": 34.7, "highest_NQR_line_MHz": 5.79}, "Bi": {"Vzz_1e21_V_per_m2": 21.2, "asymmetry": 0.0, "Vzz_axis": "along c", "isotope": "209Bi", "quadrupole_coupling_size_MHz": 217, "highest_NQR_line_MHz": 36.1}, "Pt": {"Vzz_1e21_V_per_m2": null}, "O": {"Vzz_1e21_V_per_m2": -10.6, "asymmetry": 0.77, "isotope": "17O", "quadrupole_coupling_size_MHz": 6.53, "highest_NQR_line_MHz": 1.79}}}, "structure": {"cell": {"a": 5.427, "c": 5.317}, "sites": [["Sr", "1a", 0, 0, 0], ["Bi", "1d", "1/3", "2/3", 0.5], ["Pt", "1f", "2/3", "1/3", 0.5], ["O", "6l", 0.3767, 0.0229, 0.7074]], "relaxed_in": "r²SCAN", "starting_structure": "a calculated one from the Alexandria database"}, "ground_state": {"method": "r²SCAN", "program": "dft", "energy_above_hull_meV_per_atom": 53, "magnetic_order": "ferromagnetic"}, "notes_on_the_results": {"notes": ["In 10²¹ V/m², Vzz comes out as +6.39 (asymmetry 0.00) at Pt. That isn't given as a value, since it's what is left of large parts that cancel, on which our codes have disagreed.", "By Löwdin's projections, Bi's p orbital along the axis of Vzz holds 0.52 electrons, and the two across it 0.56 each on average. These counts move charge from anions to cations, so they compare only between sites with like neighbours, and to about 0.03 electron. In our tests an imbalance of under 0.2 electron followed the gradient poorly.", "At Sr and O, a coarser mesh of k-points may change the gradient by up to a quarter, or by 0.04 × 10²¹ V/m² where it is small.", "The remaining notes are on the crystal's structure and ground state.", "The Pt ions lie on a symmetry axis and, by a rough count from the net moment, may have their d level partly filled. Uniform strains that split it led to no clearly lower state, but no run started from a Jahn–Teller distortion that alternates from ion to ion. So r²SCAN could have missed a gap that needs such a distortion, or an order of the orbitals or charges.", "Spin–orbit coupling takes the ground state's density of states at the Fermi level from 0.43 to 0.57 per eV per atom."]}, "run_times": {"this_property": ["r²SCAN single point with electric field gradients, 2 runs (9 atoms, spin-polarised, 800 eV cutoff): 83 s (1,452 k-points) and 2.7 min (3,600 k-points) on 16 vCPUs (AMD EPYC).", "r²SCAN single point (9 atoms, 768 k-points, spin-polarised): 48 s on 16 vCPUs (AMD EPYC).", "Together these used 78 vCPU-minutes."]}}